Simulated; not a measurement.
{"formula": "CeRhAs", "space_group": "Pnma", "property": "relaxed structure and ground state", "method": {"name": "r²SCAN+D3", "program": "dft", "in_general": "The crystal is relaxed with density functional theory in a plane-wave PAW code, using r²SCAN+D3, with spin. That is r²SCAN, a meta-GGA functional, with the D3(BJ) correction for dispersion forces. DFT starts from a learned potential's guess (PET-MAD or PET-OMat) where that lies near the starting structure, and from the starting structure too where the guess goes far. A few collinear magnetic orders are tried wherever a moment survives, and the relaxation keeps the starting symmetry unless such an order lowers it. All this is at 0 K, for perfectly ordered crystals, without zero-point energy, spin–orbit coupling or a Hubbard U. D3 adds an attraction between pairs of atoms, whose strength goes by their elements and their numbers of neighbours. It is used with Becke–Johnson damping and without its three-body term. D4 has one, but its pair terms differ too, since they depend on charges and have other fitted numbers. In the binding between layers, chains or molecules, that difference outweighed the triples in about half of 38 crystals that we compared. For some elements the pairs' strength can change abruptly with the number of neighbours, which put steps of up to 75 meV per atom in the energies of their measured crystals as we scaled the cells. Such steps turned up with Cr, Mn, Fe, Co, Ni, Ge, Mo, Tc, Ru, Pd, In, Sn, W, Re, Tl and Pb, though seldom with some of them."}, "notes": ["r²SCAN leaves the 4f electron of trivalent Ce at the Fermi level, which can make an insulator a metal. A partly filled 4f shell has several states in r²SCAN, and a calculation can end in one that is up to 0.1 eV per atom above the lowest."], "values": {"volume_Å3_per_atom": 19.82, "density_g_per_cm3": 8.88, "formation_energy_eV_per_atom": -1.255, "band_gap_eV": 0.11, "least_direct_gap_eV": 0.13, "magnetic_order": "antiferromagnetic", "net_spin_moment_μB_per_formula_unit": 0.0, "largest_atomic_spin_moment_μB": 0.28}, "structure": {"cell": {"a": 7.568, "b": 4.398, "c": 7.144}, "sites": [["Ce", "4c", -0.0094, 0.25, 0.229], ["Rh", "4c", 0.2526, 0.25, 0.5604], ["As", "4c", 0.2824, 0.25, 0.9066]], "relaxed_in": "r²SCAN+D3", "starting_structure": "a measured one from the Crystallography Open Database", "before_relaxation": {"space_group": "Pnma", "cell": {"a": 7.535, "b": 4.308, "c": 7.365}, "sites": [["Ce", "4c", 0.0018, 0.25, 0.2278], ["Rh", "4c", 0.2212, 0.25, 0.5758], ["As", "4c", 0.2639, 0.25, 0.9125]]}}, "measured": ["Measured at an unlisted temperature: a = 7.535 Å, b = 4.308 Å and c = 7.365 Å (Journal of Alloys and Compounds 313, 5, 2000; COD 1521878). The relaxed volume is 0.5% smaller. In the measured cell, the relaxed fractional coordinates put every atom within 0.27 Å of its measured place. One Rh atom's 2 nearest Ce in the measured crystal lie at a mean of 3.06 Å, and in the relaxed one the same atoms lie at a mean of 2.92 Å. One As atom's nearest Ce in the measured crystal lies at 3.05 Å, and in the relaxed one those two lie 3.19 Å apart. Either the calculation or the measurement may be at fault, since published coordinates are often much less sure than the cell."], "notes_on_the_results": {"notes": ["Relaxed CeRhAs: space group Pnma, 12 atoms in the primitive cell, 19.82 Å³ per atom, 8.88 g/cm³", "Neighbours: Ce has 6 Rh (1 at 2.74 and 5 at 3.09 to 3.24 Å), 6 As at 3.04 to 3.19 Å and 2 Ce at 3.80 Å. Rh has 3 As (2 at 2.47 and 1 at 2.48 Å) and 6 Ce (1 at 2.74 and 5 at 3.09 to 3.24 Å). As has 3 Rh (2 at 2.47 and 1 at 2.48 Å) and 6 Ce at 3.04 to 3.19 Å.", "DFT ends in this structure both from the starting structure and from a learned potential's guess.", "Formation energy: −1.255 eV per atom, from fcc Ce (space group Fm-3m), fcc Rh (space group Fm-3m) and grey As (space group R-3m).", "Magnetism: antiferromagnetic, with no net moment. Spins are opposed in all of the Ce–Ce pairs at 3.80 Å and in half at 3.94 Å. The moments within atomic spheres, whose radii are about 0.4 of each atom's shortest bond and so grow with it, are Ce ±0.28 μB.", "This is the lowest state found from 15 collinear starts. On the structure relaxed from parallel spins, rougher runs with fewer k-points give the states these energies in meV per Ce, by the share of Ce–Ce pairs that are opposed: this order (all at 3.79 Å, half at 3.93 Å and all at 7.15 Å), −1.0; half at 3.79 Å, half at 3.93 Å and all at 7.15 Å, −0.8; none at 3.79 Å, half at 3.93 Å and all at 7.15 Å, −0.6; no moments, 0. With each relaxed and with the full k-points, this state lies 1.2 meV per Ce below the state without moments.", "Band gap (r²SCAN+D3): 0.11 eV, indirect. The least direct gap is 0.13 eV. That is in the zone of the magnetic cell, which is twice as large as the crystal's primitive cell and folds its bands."]}, "run_times": {"this_calculation": ["r²SCAN+D3 single point, 12 runs (12 atoms): from 40 s (160 k-points, light settings) to 8.5 min (144 k-points, spin-polarised, light settings) on 4 vCPUs, summing to 42 min.", "r²SCAN+D3 single point, 13 runs: from 30 s (12 atoms, 400 k-points) to 5.6 min (12 atoms, 144 k-points, spin-polarised, light settings) on 16 vCPUs, summing to 28 min.", "r²SCAN+D3 relaxation, 5 runs (spin-polarised): from 2.3 min (12 atoms, 60 k-points, 10 steps) to 8.4 min (24 atoms, 192 k-points, 6 steps) on 16 vCPUs, summing to 28 min.", "r²SCAN+D3 single point with band energies, 2 runs (24 atoms, 192 k-points, spin-polarised): 3.9 min (bands at 22 k-points) and 5.0 min (bands at 114 k-points) on 16 vCPUs (AMD EPYC).", "s-dftd3, D3 dispersion energies at several volumes (12 atoms): 1 s on 4 vCPUs (Intel Xeon).", "Together these used 20 vCPU-hours."]}}